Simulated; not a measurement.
{"formula": "RbLuBeF6", "space_group": "P2_1/m", "property": "orbital make-up of the electronic states", "method": {"name": "r²SCAN, with Löwdin's projections of the states", "program": "our DFT code", "known_error": "In our tests on 61 crystals, our DFT code and VASP agreed within 0.05 eV on a centre and 1 point on a share nine times in ten, but another choice of orbitals often changes a share by 10 to 60% of itself, and typically moves a centre by 0.1 eV, or by 0.3 for an early metal's d and 0.7 for a metal's p."}, "notes": ["Our DFT code projects the states on free atoms' orbitals, made orthogonal by Löwdin's method, and our own script averages over energy, so counts and shares are approximate.", "A shell's centre is the mean energy of the middle 80% of its filled states, over all its element's atoms, and its marks are the means around their 10% and 90% points. Its count includes its share of the bonds, so a formally empty shell has one too.", "What a shell has below the lowest energy that is counted, as in the 2s bands of N, O and F, is left out, so its count can be short.", "Energies are from the valence-band top, and states are counted down to −12 eV, or −17 for Rb 4p. A shell may have gaps between its marks, so its centre is a mean and needn't be a level. Weight in a distant band can pull a mark far out, and the centre too.", "The shares of the highest filled and the lowest empty state are means over any states that are degenerate with them. Those within 0.3 eV can differ, since a flatter band nearby can outweigh that state.", "The d shell of Lu is wide enough to take in part of the neighbours' states, so its weight in the filled states can be too high.", "r²SCAN puts Lu's filled 4f levels too high, so their centre is too shallow, and their share of the highest filled states can be too high.", "These states are calculated without spin–orbit coupling, which would split Lu 4f and Rb 4p.", "The remaining notes are on the crystal's structure and ground state.", "r²SCAN puts Lu's filled 4f levels above fluorine's 2p band, so a fluoride's gap can be too narrow in r²SCAN. In our tests two Lu fluorides' gaps lay 1.2 to 1.3 eV under those with Y in place of Lu, against 0.2 to 0.3 in HSE06.", "The gap of a halide in r²SCAN is typically 25 to 35% too narrow, by our tests."], "caution": "Some of these results are doubtful; see the notes after them.", "structure": {"cell": {"a": 6.404, "b": 5.753, "c": 7.11, "beta": 113.95}, "sites": [["Rb", "2e", 0.083, 0.25, 0.216], ["Lu", "2e", 0.3927, 0.25, 0.8224], ["Be", "2e", 0.7683, 0.25, 0.5358], ["F", "2e", 0.573, 0.25, 0.6083], ["F", "2e", 0.9999, 0.25, 0.7288], ["F", "4f", 0.2428, 0.5329, 0.5974], ["F", "4f", 0.3237, 0.5012, 0.0291]], "relaxed_in": "r²SCAN", "starting_structure": "a calculated one from the Materials Project"}, "values": {"filled_shells": {"Rb 4p": {"electrons_per_atom": 5.9, "centre_eV": -6.85, "lower_mark_eV": -7.0, "upper_mark_eV": -6.3}, "Lu 5d": {"electrons_per_atom": 1.0, "centre_eV": -2.74, "lower_mark_eV": -4.1, "upper_mark_eV": -1.5}, "Lu 4f": {"electrons_per_atom": 14.0, "centre_eV": -0.26, "lower_mark_eV": -0.9, "upper_mark_eV": -0.1}, "F 2p": {"electrons_per_atom": 5.6, "centre_eV": -1.96, "lower_mark_eV": -3.8, "upper_mark_eV": -0.7}}, "shares_within_0.3_eV_of_the_valence_band_top_percent": {"Lu 4f": 85, "F 2p": 14}, "shares_within_0.3_eV_of_the_conduction_band_bottom_percent": {"Lu 5d": 10, "F 2p": 2, "the rest": 88}, "shares_of_the_highest_filled_state_percent": {"Lu 4f": 76, "F 2p": 23, "Lu 5d": 1}, "shares_of_the_lowest_empty_state_percent": {"Lu 5d": 7, "the rest": 93}}, "ground_state": {"method": "r²SCAN", "program": "our DFT code", "energy_above_hull_meV_per_atom": 0, "magnetic_order": "none"}, "notes_on_the_results": {"notes": ["The highest energy at which Rb 4p holds most of the states is −6.68 eV, and the next band begins 2.00 eV above that.", "The rest of the states lies in shells that aren't named, such as most elements' outer s, or in no orbital, as between the atoms. At the conduction-band bottom it is so large that the named shells are a poor description. Most metals' empty p shells aren't projected on, so their neighbours' counts and shares take in part of that weight."]}, "run_times": {"this_property": ["Our DFT code, r²SCAN single point with density of states (18 atoms, 100 k-points, 900-point k-mesh for the density of states): 26 s on 16 vCPUs (AMD EPYC)."]}}